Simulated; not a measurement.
{"series": "Ions by the loss of Br from MH3Br, in the gas", "what_changes": "the central atom, M", "about": "These values are gathered from the members' own records, and the series may have further members that aren't given here. A pair of members is compared in the methods that have both. The methods disagree on it if two put it in opposite orders, each by more than any stated margin, and it's otherwise too close to tell if one is within that margin. Signs are counted likewise. A percentage is null where the mean size is within the margin. Agreement between methods doesn't show that they're right.", "quantities": [{"quantity": "the threshold at 0 K of dissociative attachment, with the electron on what is lost, in eV", "methods_and_checks": ["A threshold is the least energy that an electron has to bring for the parts at rest, with no barrier or resonance calculated, and a negative one means that the step gives out energy. Single points in PySCF, in a triple-zeta basis with diffuse functions (quadruple zeta for CCSD(T)), on ωB97X-D3(BJ) structures, with a shared spin–orbit shift and, unless the value is vertical, zero-point energy. A member may never have been made. Each ion has the lowest form that any start reached. Other isomers weren't searched for, and may lie lower. Thresholds of attachment aren't checked against measurements."], "members": [{"member": "e⁻ + CH3Br → CH3 + Br⁻", "ωB97M-V": -0.33, "PBE0-D3(BJ)": -0.32, "r²SCAN-D4": -0.51, "B2GP-PLYP-D3(BJ)": -0.39, "CCSD(T)": -0.36}, {"member": "e⁻ + SiH3Br → SiH3 + Br⁻", "ωB97M-V": 0.67, "PBE0-D3(BJ)": 0.59, "r²SCAN-D4": 0.51, "B2GP-PLYP-D3(BJ)": 0.63, "CCSD(T)": 0.61}, {"member": "e⁻ + GeH3Br → GeH3 + Br⁻", "ωB97M-V": 0.19, "PBE0-D3(BJ)": 0.24, "r²SCAN-D4": 0.15, "B2GP-PLYP-D3(BJ)": 0.27, "CCSD(T)": 0.21}, {"member": "e⁻ + SnH3Br → SnH3 + Br⁻", "ωB97M-V": 0.1, "PBE0-D3(BJ)": 0.13, "r²SCAN-D4": 0.06, "B2GP-PLYP-D3(BJ)": 0.17, "CCSD(T)": 0.12}], "agreement": {"margin": 0.05, "all methods": {"on_each_member's_sign": {"agree": 4, "disagree": 0}, "on_each_pair's_order": {"agree": 6, "disagree": 0}}, "PBE0-D3(BJ) against ωB97M-V": {"on_each_member's_sign": {"agree": 4, "disagree": 0}, "on_each_pair's_order": {"agree": 6, "disagree": 0}, "mean_difference": 0.0025, "mean_absolute_difference_as_percent_of_the_mean_size": 13.2, "mean_absolute_difference_in_changes_between_members_as_percent_of_their_mean_size": 13.3}, "r²SCAN-D4 against ωB97M-V": {"on_each_member's_sign": {"agree": 4, "disagree": 0}, "on_each_pair's_order": {"agree": 6, "disagree": 0}, "mean_difference": -0.105, "mean_absolute_difference_as_percent_of_the_mean_size": 32.6, "mean_absolute_difference_in_changes_between_members_as_percent_of_their_mean_size": 17.5}, "B2GP-PLYP-D3(BJ) against ωB97M-V": {"on_each_member's_sign": {"agree": 4, "disagree": 0}, "on_each_pair's_order": {"agree": 6, "disagree": 0}, "mean_difference": 0.0125, "mean_absolute_difference_as_percent_of_the_mean_size": 19.4, "mean_absolute_difference_in_changes_between_members_as_percent_of_their_mean_size": 17.2}, "CCSD(T) against ωB97M-V": {"on_each_member's_sign": {"agree": 4, "disagree": 0}, "on_each_pair's_order": {"agree": 6, "disagree": 0}, "mean_difference": -0.0125, "mean_absolute_difference_as_percent_of_the_mean_size": 10.1, "mean_absolute_difference_in_changes_between_members_as_percent_of_their_mean_size": 9.4}}}, {"quantity": "the threshold at 0 K of dissociative ionisation, in eV", "methods_and_checks": ["A threshold is the least energy that an electron has to bring for the parts at rest, with no barrier or resonance calculated, and a negative one means that the step gives out energy. Single points in PySCF, in a triple-zeta basis with diffuse functions (quadruple zeta for CCSD(T)), on ωB97X-D3(BJ) structures, with a shared spin–orbit shift and, unless the value is vertical, zero-point energy. A member may never have been made. Each ion has the lowest form that any start reached. Other isomers weren't searched for, and may lie lower. The check that follows covers only the members that are marked as within it. On 16 measured thresholds of dissociative ionisation (of halomethanes, three hydrides and three carbonyls), ωB97M-V is off by a mean of 0.25 eV (2.1%), which passes the limit of 3% that was set beforehand, as do its trends."], "members": [{"member": "e⁻ + CH3Br → CH3⁺ + Br + 2 e⁻", "note": "It's within the check.", "ωB97M-V": 12.64, "PBE0-D3(BJ)": 12.93, "r²SCAN-D4": 12.97, "B2GP-PLYP-D3(BJ)": 12.62, "CCSD(T)": 12.71}, {"member": "e⁻ + SiH3Br → SiH3⁺ + Br + 2 e⁻", "ωB97M-V": 11.88, "PBE0-D3(BJ)": 12.08, "r²SCAN-D4": 12.18, "B2GP-PLYP-D3(BJ)": 11.88, "CCSD(T)": 11.97}, {"member": "e⁻ + GeH3Br → GeH3⁺ + Br + 2 e⁻", "ωB97M-V": 11.32, "PBE0-D3(BJ)": 11.51, "r²SCAN-D4": 11.63, "B2GP-PLYP-D3(BJ)": 11.4, "CCSD(T)": 11.44}, {"member": "e⁻ + SnH3Br → SnH3⁺ + Br + 2 e⁻", "ωB97M-V": 10.89, "PBE0-D3(BJ)": 11.02, "r²SCAN-D4": 11.13, "B2GP-PLYP-D3(BJ)": 10.97, "CCSD(T)": 10.99}], "agreement": {"margin": 0.05, "all methods": {"on_each_member's_sign": {"agree": 4, "disagree": 0}, "on_each_pair's_order": {"agree": 6, "disagree": 0}}, "PBE0-D3(BJ) against ωB97M-V": {"on_each_member's_sign": {"agree": 4, "disagree": 0}, "on_each_pair's_order": {"agree": 6, "disagree": 0}, "mean_difference": 0.202, "mean_absolute_difference_as_percent_of_the_mean_size": 1.7, "mean_absolute_difference_in_changes_between_members_as_percent_of_their_mean_size": 8.4}, "r²SCAN-D4 against ωB97M-V": {"on_each_member's_sign": {"agree": 4, "disagree": 0}, "on_each_pair's_order": {"agree": 6, "disagree": 0}, "mean_difference": 0.295, "mean_absolute_difference_as_percent_of_the_mean_size": 2.5, "mean_absolute_difference_in_changes_between_members_as_percent_of_their_mean_size": 4.8}, "B2GP-PLYP-D3(BJ) against ωB97M-V": {"on_each_member's_sign": {"agree": 4, "disagree": 0}, "on_each_pair's_order": {"agree": 6, "disagree": 0}, "mean_difference": 0.035, "mean_absolute_difference_as_percent_of_the_mean_size": 0.4, "mean_absolute_difference_in_changes_between_members_as_percent_of_their_mean_size": 6.5}, "CCSD(T) against ωB97M-V": {"on_each_member's_sign": {"agree": 4, "disagree": 0}, "on_each_pair's_order": {"agree": 6, "disagree": 0}, "mean_difference": 0.095, "mean_absolute_difference_as_percent_of_the_mean_size": 0.8, "mean_absolute_difference_in_changes_between_members_as_percent_of_their_mean_size": 2.8}}}, {"quantity": "the threshold at 0 K of dissociative attachment, with the electron on what remains, in eV", "methods_and_checks": ["A threshold is the least energy that an electron has to bring for the parts at rest, with no barrier or resonance calculated, and a negative one means that the step gives out energy. Single points in PySCF, in a triple-zeta basis with diffuse functions (quadruple zeta for CCSD(T)), on ωB97X-D3(BJ) structures, with a shared spin–orbit shift and, unless the value is vertical, zero-point energy. A member may never have been made. Each ion has the lowest form that any start reached. Other isomers weren't searched for, and may lie lower. Thresholds of attachment aren't checked against measurements."], "members": [{"member": "e⁻ + CH3Br → CH3⁻ + Br", "ωB97M-V": 2.85, "PBE0-D3(BJ)": 3.02, "r²SCAN-D4": 2.95, "B2GP-PLYP-D3(BJ)": 2.89, "CCSD(T)": 2.85}, {"member": "e⁻ + SiH3Br → SiH3⁻ + Br", "ωB97M-V": 2.46, "PBE0-D3(BJ)": 2.54, "r²SCAN-D4": 2.56, "B2GP-PLYP-D3(BJ)": 2.62, "CCSD(T)": 2.5}, {"member": "e⁻ + GeH3Br → GeH3⁻ + Br", "ωB97M-V": 1.79, "PBE0-D3(BJ)": 1.92, "r²SCAN-D4": 1.9, "B2GP-PLYP-D3(BJ)": 1.97, "CCSD(T)": 1.86}, {"member": "e⁻ + SnH3Br → SnH3⁻ + Br", "ωB97M-V": 1.47, "PBE0-D3(BJ)": 1.56, "r²SCAN-D4": 1.54, "B2GP-PLYP-D3(BJ)": 1.58, "CCSD(T)": 1.49}], "agreement": {"margin": 0.05, "all methods": {"on_each_member's_sign": {"agree": 4, "disagree": 0}, "on_each_pair's_order": {"agree": 6, "disagree": 0}}, "PBE0-D3(BJ) against ωB97M-V": {"on_each_member's_sign": {"agree": 4, "disagree": 0}, "on_each_pair's_order": {"agree": 6, "disagree": 0}, "mean_difference": 0.117, "mean_absolute_difference_as_percent_of_the_mean_size": 5.5, "mean_absolute_difference_in_changes_between_members_as_percent_of_their_mean_size": 6.4}, "r²SCAN-D4 against ωB97M-V": {"on_each_member's_sign": {"agree": 4, "disagree": 0}, "on_each_pair's_order": {"agree": 6, "disagree": 0}, "mean_difference": 0.095, "mean_absolute_difference_as_percent_of_the_mean_size": 4.4, "mean_absolute_difference_in_changes_between_members_as_percent_of_their_mean_size": 2.5}, "B2GP-PLYP-D3(BJ) against ωB97M-V": {"on_each_member's_sign": {"agree": 4, "disagree": 0}, "on_each_pair's_order": {"agree": 6, "disagree": 0}, "mean_difference": 0.123, "mean_absolute_difference_as_percent_of_the_mean_size": 5.7, "mean_absolute_difference_in_changes_between_members_as_percent_of_their_mean_size": 9.8}, "CCSD(T) against ωB97M-V": {"on_each_member's_sign": {"agree": 4, "disagree": 0}, "on_each_pair's_order": {"agree": 6, "disagree": 0}, "mean_difference": 0.0325, "mean_absolute_difference_as_percent_of_the_mean_size": 1.5, "mean_absolute_difference_in_changes_between_members_as_percent_of_their_mean_size": 4.8}}}]}